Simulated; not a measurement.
{"formula": "Mg2MnNb2O8", "space_group": "C2/c", "property": "relaxed structure and formation energy", "method": {"name": "r²SCAN+U (U = 1.7 eV on Mn)", "program": "dft", "known_error": "On oxides and halides with a U in our tests, it missed measured formation enthalpies by 0.03 eV per atom and volumes by 1% on average. Its competing phases and elements may have used one too. Put on one zero, their energies agreed within 0.13 meV per atom in nine of ten, but about one magnetic run in fifty ended in another state."}, "notes": ["A learned potential took the relaxation's first steps, and DFT finished it. No distortion of lower symmetry was looked for, except any that an order of spins or orbitals brings, so the crystal may be unstable against one.", "The hull is built from a list of measured and predicted phases of these elements, in the same method. Most of those were relaxed by a learned potential and then loosely by DFT, which in a few left the potential's cell as it was.", "The energies of the metals with a U, and of O₂, F₂ and Cl₂, each have a shift that is fitted to measured formation enthalpies.", "A label such as O1 counts that element's sites, in the structure's order.", "The formation energy is relative to hcp Mg, Mn's fitted energy, bcc Nb and O₂'s fitted energy.", "Our list of phases has no other structure of this formula, so none was compared.", "The relaxed crystal is itself among the listed phases, one from the Materials Project.", "In our tests on oxides of divalent Mn or Ni, the gap in r²SCAN with a U was mostly too narrow, by up to 1.8 eV.", "r²SCAN+U can choose the wrong magnetic order, or give one to a crystal that really has none."], "structure": {"cell": {"a": 19.225, "b": 5.977, "c": 5.154, "beta": 90.16}, "sites": [["Mg", "8f", 0.2295, 0.14, 0.2531], ["Mn", "4e", 0, 0.1639, 0.25], ["Nb", "8f", 0.1178, 0.3303, 0.759], ["O", "8f", 0.0609, 0.125, 0.9082], ["O", "8f", 0.0729, 0.3944, 0.4275], ["O", "8f", 0.1885, 0.3945, 0.0439], ["O", "8f", 0.1916, 0.1456, 0.6154]], "relaxed_in": "r²SCAN+U (U = 1.7 eV on Mn)", "before_relaxation": {"source": "a calculated one from the Materials Project", "space_group": "C2/c", "cell": {"a": 19.441, "b": 6.066, "c": 5.228, "beta": 90.32}, "sites": [["Mg", "8f", 0.2288, 0.1413, 0.2545], ["Mn", "4e", 0, 0.1602, 0.25], ["Nb", "8f", 0.1179, 0.3321, 0.7587], ["O", "8f", 0.0608, 0.1261, 0.9081], ["O", "8f", 0.0731, 0.3913, 0.4249], ["O", "8f", 0.1883, 0.3944, 0.0441], ["O", "8f", 0.1913, 0.1453, 0.6171]]}}, "values": {"formation_energy_eV_per_atom": -2.926, "energy_above_hull_meV_per_atom": 4, "band_gap_eV": 2.89, "gap_is_direct": false, "least_direct_gap_eV": 2.92, "density_g_per_cm3": 4.68, "volume_Å3_per_atom": 11.39, "magnetic_order": "antiferromagnetic", "kind_of_order_is_decided_in_this_method": true, "net_moment_μB_per_formula_unit": 0.0, "dimensions_of_bonding": 3, "is_polar": false, "nearest_neighbours_Å": {"Nb–O": 1.82, "Mg–O": 1.99, "Mn–O": 2.13}, "neighbours": {"Mg": "6 O at 1.99 to 2.39 Å [MgO₆ octahedron, uneven bonds, angles 76 to 110°]", "Mn": "6 O (2 at 2.13, 2 at 2.17 and 2 at 2.24 Å) [MnO₆ octahedron, angles 79 to 101°]", "Nb": "6 O (5 at 1.82 to 2.05 and 1 at 2.41 Å) [NbO₆ octahedron, uneven bonds, angles 73 to 104°]", "O1": "1 Nb at 1.82 Å and 2 Mn at 2.13 and 2.24 Å", "O2": "2 Nb at 1.95 and 2.05 Å and 1 Mn at 2.17 Å", "O3": "3 Mg (1 at 2.02, 1 at 2.21 and 1 at 2.39 Å) and 2 Nb at 2.03 and 2.41 Å", "O4": "1 Nb at 1.95 Å and 3 Mg (1 at 1.99, 1 at 2.01 and 1 at 2.10 Å)"}, "shortest_distances_of_other_pairs_Å": {"Mg–Nb": 2.94, "Mg–Mg": 2.97, "Mn–Mn": 3.24, "Nb–Nb": 3.28, "Mn–Nb": 3.54}, "lowest_mixture_of_other_formulas": [{"formula": "Mg4Nb2O9", "space_group": "P-3c1", "share_of_atoms": 0.577, "formation_energy_eV_per_atom": -3.09, "structure_is_from": "the Materials Project"}, {"formula": "MnNb2O6", "space_group": "Pbcn", "share_of_atoms": 0.231, "formation_energy_eV_per_atom": -2.861, "structure_is_from": "the Materials Project"}, {"formula": "Mn4Nb2O9", "space_group": "P-3c1", "share_of_atoms": 0.192, "formation_energy_eV_per_atom": -2.533, "structure_is_from": "the Materials Project"}], "energy_above_that_mixture_meV_per_atom": 4}, "notes_on_the_results": {"notes": ["Through its 6 O, Mg shares a face with 1 Nb, edges with 6 Mg, and corners with 6 Nb. Through its 6 O, Mn shares edges with 2 Mn, and corners with 8 Nb. Through its 6 O, Nb shares a face with 1 Mg, edges with 2 Nb, and corners with 6 Mg and 4 Mn.", "Occupations of the d shells' natural orbitals, out of 1 for each spin, with U = 1.7 eV on Mn: Mn, majority 1.00 × 2, 0.99, 0.98, 0.97 and minority 0.09, 0.08, 0.03 × 2, 0.02.", "The band gap is indirect, from the zone-boundary point k = (1, 0, −0.5) to the zone-boundary point k = (0, 0, 0.5). The least direct gap lies at the zone-boundary point k = (0, 0, 0.5). Here k is in the reciprocal axes of the conventional cell."]}, "run_times": {"relaxation_and_ground_state": ["The learned potential PET-OMat, first guess at the structure, which DFT may not use (26 atoms): 9 s on 4 vCPUs (Intel Xeon).", "r²SCAN+U single point, 14 runs (spin-polarised): from 10 s (26 atoms, 25 k-points, light settings) to 1.8 min (52 atoms, 10 k-points, light settings) on 4 vCPUs, summing to 9.5 min.", "r²SCAN+U single point (52 atoms, 18 k-points, spin-polarised, light settings): 3 s on one H100 GPU.", "r²SCAN+U single point (26 atoms, 128 k-points, spin-polarised): 31 s on 16 vCPUs (Intel Xeon).", "r²SCAN+U relaxation (26 atoms, 36 k-points, spin-polarised, 6 steps): 5 s on one H100 GPU.", "r²SCAN+U single point with band energies (26 atoms, 128 k-points, bands at 74 k-points, spin-polarised): 6 s on one H100 GPU.", "r²SCAN+U single point with band energies, 2 runs (26 atoms, 128 k-points, spin-polarised): 2.3 min (bands at 15 k-points) and 2.9 min (bands at 52 k-points) on 4 vCPUs (Intel Xeon).", "Together these used 68 vCPU-minutes and 14 s of an H100."]}}